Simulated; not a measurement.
{"formula": "Ti2RhIrAs2", "space_group": "Pm", "property": "point defect", "of": {"defect": "Sn on As's site", "site": ["As", "1b", 0.6247, 0.5, 0.375]}, "method": {"name": "HSE06 supercell at one k-point, with the atoms held where r²SCAN left them after a search in PBEsol, and corrected for its size", "program": "VASP 6.6.1, with our DFT code for the band gap and the permittivities, and pydefect 0.10.1 for the correction"}, "notes": ["This method can miss carriers that trap themselves on low-spin Co in its oxides, so it may miss one on Ir and Rh here, and a shallow level may in truth be deep.", "Only the nearest neighbours are listed, so longer bonds may be left out.", "A shallow level's depth isn't the hybrid's own, since the model takes its mass and permittivity from the study in r²SCAN.", "The remaining notes are on the crystal's structure and ground state.", "The gap in r²SCAN is typically 20 to 30% too narrow, by our tests."], "caution": "Some of these results are doubtful; see the notes after them.", "structure": {"cell": {"a": 7.2, "b": 4.158, "c": 13.784, "beta": 100.03}, "sites": [["Ti", "1a", 0, 0, 0], ["Ti", "1a", 0.2481, 0, 0.7498], ["Ti", "1a", 0.4985, 0, 0.5006], ["Ti", "1a", 0.7496, 0, 0.2486], ["Ti", "1b", 0.0017, 0.5, 0.5008], ["Ti", "1b", 0.2491, 0.5, 0.2484], ["Ti", "1b", 0.4999, 0.5, 0.0008], ["Ti", "1b", 0.7517, 0.5, 0.751], ["Rh", "1a", 0.187, 0, 0.5628], ["Rh", "1a", 0.6875, 0, 0.0615], ["Rh", "1a", 0.9373, 0, 0.8132], ["Rh", "1b", 0.1865, 0.5, 0.0616], ["Ir", "1a", 0.4375, 0, 0.3124], ["Ir", "1b", 0.4377, 0.5, 0.813], ["Ir", "1b", 0.688, 0.5, 0.5627], ["Ir", "1b", 0.9373, 0.5, 0.3127], ["As", "1a", 0.1251, 0, 0.3755], ["As", "1a", 0.3745, 0, 0.1239], ["As", "1a", 0.6256, 0, 0.8752], ["As", "1a", 0.8759, 0, 0.6259], ["As", "1b", 0.1239, 0.5, 0.875], ["As", "1b", 0.374, 0.5, 0.625], ["As", "1b", 0.6247, 0.5, 0.375], ["As", "1b", 0.8744, 0.5, 0.1241]], "relaxed_in": "r²SCAN", "starting_structure": "a calculated one from the Open Quantum Materials Database"}, "values": {"host_band_gap_eV": 1.73, "stable_charges": [0, -1], "transition_levels": [{"charges": "0/-1", "above_valence_band_eV": 0.02, "below_conduction_band_eV": 1.71, "kind": "shallow acceptor"}]}, "ground_state": {"method": "r²SCAN", "program": "our DFT code", "energy_above_hull_meV_per_atom": 0, "magnetic_order": "none"}, "notes_on_the_results": {"notes": ["Charges from +1 to −1 were calculated, in a supercell of 96 atoms whose images lie 11.0 Å apart. There, at one mean-value k-point, away from Γ, VASP relaxed nine defect structures with PBEsol, and then, with r²SCAN, the best at each charge that the defect held. A relaxation stops, often at its first step in the second functional, once it is predicted to gain under 4 meV more in the first or 8 meV in the second, and that gain is counted. One that runs out of steps may have up to 50 meV left. The size correction (after Kumagai and Oba) uses a static permittivity of 24. Of three sites it is on the one that is lowest at a charge of −1, by 0.15 and 0.16 eV in PBEsol. Its other charges were started only there, and on another site its levels may differ. Of the eight sites that As has, only three were calculated.", "VASP then ran HSE06 on two of the defect's structures and on the perfect cell, with the atoms held. Those are the states that were stable in r²SCAN or might become so, and the hybrid hasn't tested any other charge. The valence-band top is the perfect cell's highest level, moved by r²SCAN's step from its k-point to the true top, and the gap of 1.7 eV is HSE06's by our DFT code. These values leave out spin–orbit coupling, which narrows the ground state's gap by 0.10 eV.", "As the Fermi level rises through the gap, the defect's charge goes from 0 to −1. (0/−1) is shallow: no deeper state of its hole was found, and a hydrogen-like model with a calculated band mass of 0.85 free-electron masses binds it by roughly 0.02 eV. No positive state was found to be stable in the gap.", "Counting from the valence-band top, the study from r²SCAN's energies, in the same gap, has (0/−1) shallow, about 0.02 eV from the valence-band top by a hydrogen-like model.", "At a charge of −1, it has 4 Ir at 2.64 Å and 6 Ti at 2.97 Å, where As had 4 Ir at 2.55 Å and 6 Ti at 2.95 Å.", "In HSE06 some of the charge is in a band at a charge of 0, so that state is left out.", "These further numbers aren't settled. A state at a charge of 0 isn't counted, since some of the charge is in a band. If it is counted, then by HSE06's own states, at 0 and −1, (0/−1) lies 0.12 eV above the valence-band top. The energy of so spread a hole depends on the cell. At its one k-point, the perfect crystal's highest filled level lies 0.09 eV below the valence-band top, and the hole gains up to 0.08 eV by exchange with itself."], "on_the_method": {"known_error": "Only two deep acceptors' levels were checked, which were 0.06 and 0.13 eV deeper than measured."}}, "run_times": {"this_property": ["Our DFT code, r²SCAN single point (24 atoms, 30 k-points): 29 s on 4 vCPUs (AMD EPYC).", "Our DFT code, HSE06 single point with band energies (24 atoms, 40 k-points, bands at 4 k-points): 4.5 min on 32 vCPUs (AMD EPYC).", "Our DFT code, r²SCAN single point with band energies (24 atoms, 48 k-points, bands at 4 k-points): 16 s on 16 vCPUs (AMD EPYC).", "Our DFT code, r²SCAN DFPT Γ-point phonons, permittivity and Born charges with their ground state (24 atoms, 70 k-points, further k-points of its own for the field's response): 5.5 min on 16 vCPUs (AMD EPYC).", "pydefect, finite-size charge corrections, 9 runs: 2 to 4 s each on 4 vCPUs, summing to 26 s.", "Its runs, timed or not, include those on the perfect crystal, and the semilocal search for the defect's structures."]}}